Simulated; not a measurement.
{"formula": "Cs4PuF10", "space_group": "I4/m", "property": "relaxed structure and formation energy", "method": {"name": "r²SCAN", "program": "dft", "known_error": "On compounds of Pa to Cm in our tests, with or without rVV10, it missed over 50 measured formation enthalpies by 0.07 to 0.08 eV per atom and 147 volumes by 2.2% on average."}, "notes": ["A learned potential took the relaxation's first steps, and DFT finished it. No distortion of lower symmetry was looked for, except any that an order of spins or orbitals brings, so the crystal may be unstable against one.", "The values with spin–orbit coupling rest on a further run, with no atom moved and the spins started along c. All the others leave it out. With Pa to Cm we haven't tested the coupling's effect on the formation energy against measurement, and it can differ much between functionals and between programs.", "The hull is built from a list of measured and predicted phases of these elements, in the same method. Most of those were relaxed by a learned potential and then loosely by DFT, which in a few left the potential's cell as it was.", "In our tests the cohesive energies of Th to Cm missed by up to 1 eV per atom.", "The density takes Pu's mass number as 244.", "The states at the Fermi level are averaged over about 0.1 eV.", "A label such as F1 counts that element's sites, in the structure's order.", "The formation energy is relative to bcc Cs, distorted δ-Pu (not its usual form, antiferromagnetic in r²SCAN, unlike the real metal) and F₂ molecules.", "Our list of phases has no other structure of this formula, so none was compared.", "A partly filled 5f shell has several states in r²SCAN, and a calculation can end in one that is up to 0.1 eV per atom above the lowest, with another gap and another ranking of the magnetic orders.", "The moments on plutonium are the spins alone, without the orbital moment, which opposes the spin and is usually as large or larger. The real moments on plutonium, and their order, may be quite different, or they may vanish.", "Plutonium has no stable isotope, so this crystal is radioactive.", "r²SCAN can give a metal moments that are too large, or that the real one lacks, and can choose the wrong order."], "caution": "Some of these results are doubtful; see the notes after them.", "values": {"formation_energy_eV_per_atom": -3.01, "energy_above_hull_meV_per_atom": 41, "cohesive_energy_eV_per_atom": 3.99, "band_gap_eV": 0.0, "states_at_fermi_level_per_eV_per_atom": 0.56, "unenhanced_sommerfeld_coefficient_mJ_per_K2_per_mol_of_atoms": 1.32, "density_g_per_cm3": 4.64, "volume_Å3_per_atom": 23.02, "magnetic_order": "ferromagnetic", "kind_of_order_is_decided_in_this_method": false, "net_moment_μB_per_formula_unit": 2.0, "formation_energy_with_spin_orbit_eV_per_atom": -3.038, "band_gap_with_spin_orbit_eV": 0.0, "states_at_fermi_level_with_spin_orbit_per_eV_per_atom": 0.57, "dimensions_of_bonding": 3, "is_polar": false, "nearest_neighbours_Å": {"Pu–F": 2.15, "Cs–F": 2.9}, "neighbours": {"Cs": "8 F at 2.90 to 3.10 Å", "Pu": "8 F at 2.15 Å [PuF₈ cube]", "F1": "4 Cs at 2.90 Å", "F2": "1 Pu at 2.15 Å and 3 Cs (1 at 3.05, 1 at 3.09 and 1 at 3.10 Å)"}, "lowest_mixture_of_other_formulas": [{"formula": "Cs3PuF8", "space_group": "I4/mmm", "share_of_atoms": 0.8, "formation_energy_eV_per_atom": -3.302, "structure_is_from": "Alexandria"}, {"formula": "CsF2", "space_group": "I4/mmm", "share_of_atoms": 0.2, "formation_energy_eV_per_atom": -2.049, "structure_is_from": "Alexandria"}], "energy_above_that_mixture_meV_per_atom": 41}, "structure": {"cell": {"a": 10.4, "c": 6.385}, "sites": [["Cs", "8h", 0.2064, 0.3914, 0], ["Pu", "2a", 0, 0, 0], ["F", "4d", 0, 0.5, 0.25], ["F", "16i", 0.0728, 0.153, 0.1938]], "relaxed_in": "r²SCAN", "before_relaxation": {"source": "a calculated one from the Alexandria database", "space_group": "I4/m", "cell": {"a": 10.448, "c": 6.626}, "sites": [["Cs", "8h", 0.1992, 0.3992, 0], ["Pu", "2a", 0, 0, 0], ["F", "4d", 0, 0.5, 0.25], ["F", "16i", 0.0783, 0.1494, 0.1881]]}}, "notes_on_the_results": {"notes": ["The magnetic order is undecided, since the lowest states are too close to rank with confidence.", "Any gap is under 0.05 eV. Its Fermi level lies about 0.1 eV below a gap of about 1.2 eV, with 1 hole between them for every 15 atoms. r²SCAN puts the filled 5f levels of plutonium too high and the empty ones too low, which can close a gap, and then makes its magnetic order unreliable. Such salts are usually insulators, so the real crystal may well have a gap."]}, "run_times": {"relaxation_and_ground_state": ["The learned potential PET-OMat, first guess at the structure, which DFT may not use (15 atoms): 14 s on 4 vCPUs (AMD EPYC).", "r²SCAN single point, 5 runs (15 atoms): from 57 s (96 k-points, light settings) to 3.4 min (32 k-points, spin-polarised) on 4 vCPUs (Intel Xeon), summing to 9.0 min.", "r²SCAN single point, 10 runs (spin-polarised): from 22 s (15 atoms, 96 k-points, light settings) to 7.6 min (30 atoms, 128 k-points) on 16 vCPUs, summing to 24 min.", "r²SCAN single point (30 atoms, 96 k-points, spin-polarised, light settings): 14 min on 32 vCPUs (Intel Xeon).", "r²SCAN relaxation (15 atoms, 108 k-points, spin-polarised, 9 steps): 2.9 min on 16 vCPUs (Intel Xeon).", "r²SCAN single point with band energies, 2 runs (15 atoms, 256 k-points, spin-polarised): 77 s (bands at 112 k-points) and 86 s (bands at 9 k-points) on 16 vCPUs (Intel Xeon).", "r²SCAN single point with density of states (15 atoms, 81 k-points, 648-point k-mesh for the density of states, spin-polarised): 53 s on 16 vCPUs (Intel Xeon).", "r²SCAN+SOC single point with density of states (15 atoms, 81 k-points, 648-point k-mesh for the density of states): 4.6 min on 16 vCPUs (Intel Xeon).", "Together these used 17 vCPU-hours."]}}